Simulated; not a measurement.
{"subject": "Diffusion of one Mn adatom on Ta(110) under 1.5% of biaxial compression", "series": ["Adatoms on Ta(110) under 1.5% of biaxial compression, in which the adatom changes", "Mn adatoms on Ta(110), under strain, in which the biaxial strain changes"], "substrate": "The cell has Ta₆₄ and one adatom, in 11.24 × 11.24 Å at 109°, and is 22.5 Å high. It was cut from the bcc crystal (a = 3.294 Å in r²SCAN+rVV10), with close-packed rows along x, and its lowest 32 atoms are held. The clean slab was relaxed in each semilocal method, also from one random shake, which found nothing lower by over 0.02 eV. No other reconstruction was tried, whatever the real face does.", "method": {"r²SCAN+rVV10": "Plane-wave PAW in the DFT code, with a cutoff of 510 eV (the middle of a smooth one), 3 × 3 k-points centred on Γ, Gaussian smearing of 0.15 eV extrapolated to zero, and a dipole correction. Spin is collinear, with a free moment. Each site and saddle is converged to 0.03 eV/Å on DFT's own forces, and each saddle's DFT curvature along its path is negative or nearly zero, unless a doubt says otherwise. Forces had an SCF tolerance of 1e-6 eV an atom, which is looser than the default. Each energy had the default, and the program's search for lower electronic states.", "PBEsol": "Converged in the same way at its own lattice constant (-0.4%), with a cutoff of 420 eV. Its points began at r²SCAN+rVV10's, and it had no search of its own for other sites or paths.", "RPBE": "Converged in the same way at its own lattice constant (+1.4%), with a cutoff of 420 eV. Its points began at r²SCAN+rVV10's, and it had no search of its own for other sites or paths.", "search": "The learned potential PET-OMat-S v1.0.0, corrected to this case's 28 r²SCAN+rVV10 points, proposed the structures. From 6 unlike places it found 1 site and traced 2 paths between sites, and 6 exchanges with one surface atom, of which DFT followed the lowest if it came within about 0.6 eV of the hops. Every energy here is DFT's, but which sites a saddle joins, and the stability of each point in other directions, rest on that corrected potential. An exchange that DFT didn't follow can still end far below the adatom's lowest site.", "left_out": "The energies have no zero-point or thermal part, and no spin–orbit coupling. The cell is neutral, and the surface has no defects but those named."}, "known_errors": ["No measurement on a strained, capped, alloyed or partly covered metal was compared. Against 87 measured barriers on flat faces, mostly of metals, r²SCAN+rVV10's median error is 26% (0.08 eV), more often too high than too low, which misses our mark of 20%. Between cases that share an adatom or a substrate and differ by over 0.1 eV, it has the right order in 169 of 186 pairs, with a mean error of 47% of the mean difference. The measurements have errors too, and those of different laboratories sometimes differ severalfold. On the 67 that all three have, the median errors are 25% in r²SCAN+rVV10, 26% in PBEsol and 19% in RPBE.", "Against 26 measured adsorption energies of metal atoms, nearly all on metals, r²SCAN+rVV10's median error is 26% (0.53 eV; always guessing the measured median gives 15%), and it binds too strongly in 21. That misses our mark of 10%.", "A harder search from other starts, begun on another potential, was made for 24 random cases of this sort. It changed none of 31 barriers by over 0.03 eV, and 2 more had a value in only one of the searches. Rearranged structures are only met by chance, and it met one over 0.1 eV below the usual search's lowest in 1 of those cases. In one its lowest site was 1.6 eV (20%) higher.", "In 15 random cases on flat metals, two more layers with a finer k-mesh and more vacuum changed barriers by a mean of 0.01 eV (2% of their mean size) and at most 0.03 eV, and adsorption energies by a mean of 0.04 eV (1% or less of their mean size) and at most 0.14 eV. In 1 case the larger cell gave no barrier. In one more the two cells' lowest sites were unlike structures, 2.8 eV apart.", "In 11 random cases on flat metals, a wider cell changed barriers by a mean of 0.01 eV (3% of their mean size) and at most 0.07 eV, and adsorption energies by a mean of 0.04 eV (1% of their mean size) and at most 0.11 eV. In one more the two cells' lowest sites were unlike structures, 1.1 eV apart."], "meanings": "An adsorption energy is from the clean slab and the free atom, and is negative where the atom binds. A barrier for hopping is the highest saddle on the lowest route that was found from the adatom's lowest site to a copy of it, less that site's energy. A structure counts as rearranged, and not as a site, if an atom of the slab has left its place, or if the adatom lies over 2 Å below where it would touch the slab from above (by covalent radii).", "energies_eV": {"barrier for hopping, in the easiest direction": {"r²SCAN+rVV10": 0.254, "PBEsol": 0.364, "RPBE": 0.301}, "adsorption energy": {"r²SCAN+rVV10": -3.49, "PBEsol": -3.824, "RPBE": -3.041}}, "agreement_between_methods": ["The barrier for hopping spans 0.110 eV among these 3 methods, or 36% of their mean size.", "The adsorption energy spans 0.783 eV among these 3 methods, or 23% of their mean size.", "They agree on the sign of each energy that more than one of them gives."], "rates_per_second": {"about": "At 25, 100, 250 and 400 °C, for crossing one copy of that saddle from the site that its barrier counts from, by transition-state theory with no tunnelling or recrossing. Every method takes r²SCAN+rVV10's prefactors, which treat the adatom alone, on a held slab, as a quantum harmonic oscillator. The prefactors haven't been checked against measurements, and an error of 0.1 eV in a barrier changes a rate 49-fold at 25 °C and 5.6-fold at 400 °C.", "hopping, in the easiest direction": {"prefactor": "2.6e12, 2.5e12, 2.5e12, 2.5e12 (from vibrations of 2.0, 3.3 and 4.9 THz at the site, and 2.5 and 5.0 THz across the saddle)", "r²SCAN+rVV10": "1.3e8, 9.5e8, 9.1e9, 3.2e10", "PBEsol": "1.8e6, 3.1e7, 7.9e8, 4.8e9", "RPBE": "2.1e7, 2.2e8, 3.2e9, 1.4e10", "fastest_over_slowest": "72, 31, 11, 6.7"}}, "routes_in_r²SCAN+rVV10": {"barrier for hopping, in the easiest direction": "Routes of this height span the whole plane. On the corrected potential one of them has 1 move, of 2.8 Å, and advances by (2.8, 0.0) Å."}, "sites_and_saddles_in_r²SCAN+rVV10": {"lowest site": {"place": "a long bridge (the lattice's own site)", "nearest_neighbours_A": "2 Ta at 2.66, 2 Ta at 3.01", "height_over_the_clean_slab's_outermost_atom_A": 2.03, "most_displaced_atom_of_the_slab": "Ta, by 0.07 Å", "adatom's_Bader_charge_e": 0.01, "adatom's_Hirshfeld_moment_muB": 4.2, "cell's_moment_muB": 1.84, "change_in_the_work_function_eV": -0.48, "atoms_around_the_adatom_A": "Mn 0.00 0.00 0.00; Ta -0.98 -1.38 -2.05; Ta 0.98 1.38 -2.05; Ta -1.85 1.31 -1.99; Ta 1.85 -1.31 -1.99; Ta 0.00 0.00 -4.32"}, "saddle of the hop": {"energy_over_the_lowest_site_eV": 0.254, "place": "a short bridge", "nearest_neighbours_A": "2 Ta at 2.66", "height_over_the_clean_slab's_outermost_atom_A": 2.17, "most_displaced_atom_of_the_slab": "Ta, by 0.10 Å", "adatom's_Bader_charge_e": 0.1, "adatom's_Hirshfeld_moment_muB": 4.48, "cell's_moment_muB": 2.84, "change_in_the_work_function_eV": -0.56, "adatom's_rough_share_of_the_motion_along_the_path": 0.98, "atoms_around_the_adatom_A": "Mn 0.00 0.00 0.00; Ta 1.46 -0.02 -2.22; Ta -1.46 0.02 -2.22; Ta -0.44 -2.59 -2.09; Ta 0.44 2.59 -2.09; Ta 2.36 -2.68 -2.14; Ta -2.36 2.68 -2.14"}}, "clean_surface": {"work_function_eV": {"r²SCAN+rVV10": 5.06, "PBEsol": 4.91, "RPBE": 4.71}, "top_layer's_d_band_centre_from_the_Fermi_level_eV": {"r²SCAN+rVV10": {"Ta": 1.24}}}, "free_atom": {"moment_muB": {"r²SCAN+rVV10": 5.0, "PBEsol": 5.0, "RPBE": 5.0}}, "run_times": ["r²SCAN+rVV10 relaxation of a bulk metal in the DFT code (1 atoms): 12 s on 8 vCPUs (AMD EPYC).", "r²SCAN+rVV10 relaxation of a clean slab (64 atoms): 818 s on 16 vCPUs (AMD EPYC).", "search for sites and paths on the learned potential PET-OMat-S v1.0.0 (65 atoms): 92 s on 8 vCPUs (AMD EPYC).", "r²SCAN+rVV10 single points that steer the search in the DFT code, 5 runs (65 atoms): 480 to 1,506 s each on 16 vCPUs (AMD EPYC, Intel Xeon).", "search for sites and paths on the learned potential PET-OMat-S v1.0.0, corrected to the DFT points so far, 4 runs (65 atoms): 107 to 288 s each on 8 vCPUs (AMD EPYC, Intel Xeon).", "r²SCAN+rVV10 points that settle a minimum, and its search for lower states, in the DFT code, 2 runs (65 atoms): 1,670 to 7,005 s each on 16 vCPUs (AMD EPYC, Intel Xeon).", "r²SCAN+rVV10 points that settle a saddle, and its search for lower states, in the DFT code (65 atoms): 3,250 s on 16 vCPUs (Intel Xeon).", "convergence of a site or saddle in the DFT code, with no result as it ran out of memory: 2,684 s on 16 vCPUs (AMD EPYC).", "r²SCAN+rVV10 points that settle a saddle, and its search for lower states, in the DFT code (65 atoms): 2,733 s on 32 vCPUs (Intel Xeon).", "r²SCAN+rVV10 single point of a clean slab, with the search for lower states, in the DFT code (64 atoms): 1,128 s on 16 vCPUs (Intel Xeon).", "r²SCAN+rVV10 states of a free atom in the DFT code (1 atoms): 39 s on 8 vCPUs (AMD EPYC).", "r²SCAN+rVV10 single points for the adatom's vibrations in the DFT code, 2 runs (65 atoms): 2,234 to 2,562 s each on 16 vCPUs (AMD EPYC 9755).", "PBEsol relaxation of a bulk metal in the DFT code (1 atoms): 8 s on 8 vCPUs (AMD EPYC).", "PBEsol relaxation of a clean slab, 2 runs (64 atoms): 75 to 944 s each on 16 vCPUs (AMD EPYC, AMD EPYC 9755).", "PBEsol single point of a clean slab, with the search for lower states, in the DFT code (64 atoms): 721 s on 16 vCPUs (Intel Xeon).", "PBEsol states of a free atom in the DFT code (1 atoms): 10 s on 8 vCPUs (AMD EPYC).", "PBEsol points that settle a minimum, and its search for lower states, in the DFT code (65 atoms): 2,116 s on 16 vCPUs (Intel Xeon).", "PBEsol points that settle a saddle, and its search for lower states, in the DFT code (65 atoms): 3,131 s on 16 vCPUs (Intel Xeon).", "RPBE relaxation of a bulk metal in the DFT code (1 atoms): 9 s on 8 vCPUs (AMD EPYC).", "RPBE relaxation of a clean slab, 2 runs (64 atoms): 109 to 583 s each on 16 vCPUs (AMD EPYC, Intel Xeon).", "RPBE single point of a clean slab, with the search for lower states, in the DFT code (64 atoms): 486 s on 16 vCPUs (AMD EPYC).", "RPBE states of a free atom in the DFT code (1 atoms): 13 s on 8 vCPUs (AMD EPYC).", "RPBE points that settle a minimum, and its search for lower states, in the DFT code (65 atoms): 743 s on 16 vCPUs (AMD EPYC).", "RPBE points that settle a saddle, and its search for lower states, in the DFT code (65 atoms): 2,684 s on 16 vCPUs (Intel Xeon)."]}